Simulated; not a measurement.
{"formula": "AgHgPS3", "space_group": "Cc", "property": "effective masses", "method": {"name": "r²SCAN without spin–orbit coupling or phonons, as the bare bands' conductivity masses, averaged over each edge's carriers at 300 K", "program": "The DFT code and BoltzTraP2 26.3.1", "known_error": "In our tests against HSE06 with spin–orbit coupling, r²SCAN's mean masses were 8% off for the electrons of 12 semiconductors and 13% off for the holes of nine, which were mostly too light."}, "notes": ["A carrier's mass is the harmonic mean over directions.", "The distance to the next band is the least at one k-point, among the states within 0.1 eV of the edge.", "Coordinates of k are in the reciprocal axes of the conventional cell.", "The remaining notes are on the crystal's structure and ground state.", "r²SCAN puts Cu's and Ag's filled d levels too high, so such a compound's gap is typically 0.6 to 1.1 eV too narrow, and can close."], "structure": {"cell": {"a": 6.51, "b": 11.198, "c": 7.846, "beta": 111.96}, "sites": [["Ag", "4a", 0, 0.0302, 0], ["Hg", "4a", 0.0207, 0.3158, 0.5349], ["P", "4a", 0.0334, 0.3585, 0.0636], ["S", "4a", 0.3838, 0.3779, 0.187], ["S", "4a", 0.4285, 0.0068, 0.1793], ["S", "4a", 0.4679, 0.2772, 0.7287]], "relaxed_in": "r²SCAN", "starting_structure": "a calculated one from the Alexandria database"}, "values": {"electron_mass_mₑ": 0.55, "electron_masses_by_direction_mₑ": {"at 7° from [10−1]": 0.42, "along b": 0.48, "at 18° from [101]": 0.98}, "electron_density_of_states_mass_mₑ": 0.58, "effective_density_of_conduction_states_at_300_K_per_cm3": 1.1e+19, "conduction_bottom_at": "Γ", "distance_to_the_next_conduction_band_eV": 1.07, "hole_mass_mₑ": 1.6, "hole_masses_by_direction_mₑ": {"at 2° from c": 0.96, "at 2° from the normal to the bc plane": 2.1, "along b": 3.1}, "hole_density_of_states_mass_mₑ": 2.8, "effective_density_of_valence_states_at_300_K_per_cm3": 1.2e+20, "valence_top_at": "near k = (0.18, 1, 0.28)", "distance_to_the_next_valence_band_eV": 0.18}, "ground_state": {"method": "r²SCAN", "program": "dft", "energy_above_hull_meV_per_atom": 52, "magnetic_order": "none"}, "run_times": {"this_property": ["r²SCAN single point with band energies, 5 runs (12 atoms, 36 k-points): from 6 s (bands at 72 k-points) to 24 s (bands at 259 k-points) on 16 vCPUs, summing to 73 s.", "r²SCAN single point with band energies (12 atoms, 36 k-points, bands at 1 k-point): 6 s on 4 vCPUs (AMD EPYC).", "BoltzTraP2, band interpolation and Boltzmann transport (12 atoms, 5 bands, 590 irreducible k-points): 6 s on 4 vCPUs (AMD EPYC).", "Together these used 20 vCPU-minutes."]}}